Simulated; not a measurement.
{"material": "amorphous Sb₁₆Ge₁₄Se₅₃Te₁₇", "nominal_atomic_percent": {"Ge": 14.0, "Sb": 16.0, "Se": 53.0, "Te": 17.0}, "how_its_cells_were_made": "A learned potential (a NEP) cooled 6 melts of about 100 atoms (starting temperature 1200 K) at 0.7 K/ps, under 0.3 GPa, and another, PET-MAD, annealed them. VASP, in r²SCAN+rVV10 without spin, then relaxed each glass's atoms and volume at 0 K. The melts were cooled under a load, which was chosen to bring six trial glasses near their measured densities. So fast a quench leaves more disorder than a real glass has, and the composition may really crystallise or unmix.", "cell": "Number 4 of 6. One cell's values scatter about the glass's.", "atoms_in_the_cell": {"Ge": 14, "Sb": 16, "Se": 53, "Te": 17}, "structure": {"method": "A learned potential's quench, last relaxed in r²SCAN+rVV10 by our DFT code.", "cubic_cell_side_angstrom": 14.766, "positions_angstrom": {"Ge": [[4.09, 7.05, 4.63], [6.38, 2.94, 3.18], [2.94, 3.2, 13.31], [3.78, 9.74, 12.34], [12.0, 6.43, 3.68], [14.39, 13.78, 14.0], [5.44, 11.9, 0.15], [0.68, 7.57, 3.54], [5.91, 4.31, 6.58], [11.24, 5.67, 13.25], [12.09, 12.51, 6.4], [12.79, 10.03, 8.93], [1.83, 11.62, 14.71], [4.2, 6.21, 11.63]], "Sb": [[8.25, 3.53, 14.03], [5.35, 0.32, 5.87], [12.94, 3.14, 2.39], [12.64, 8.47, 14.65], [2.05, 0.93, 1.36], [8.84, 0.11, 12.63], [10.67, 14.65, 3.9], [0.16, 3.92, 10.75], [5.2, 9.96, 3.31], [0.15, 9.67, 11.49], [2.08, 6.84, 8.98], [7.21, 14.09, 2.55], [8.1, 2.01, 9.48], [11.09, 11.91, 13.8], [6.83, 9.44, 6.8], [9.71, 13.37, 8.74]], "Se": [[11.74, 9.81, 12.45], [3.9, 1.32, 14.36], [13.6, 1.93, 9.7], [3.49, 12.43, 1.45], [9.75, 12.16, 6.28], [13.91, 11.67, 10.17], [13.91, 8.05, 9.65], [6.73, 10.22, 1.17], [10.35, 8.18, 3.48], [0.49, 6.19, 5.46], [6.28, 7.61, 3.91], [14.5, 12.11, 0.99], [6.7, 11.33, 4.97], [2.54, 10.11, 10.37], [4.39, 5.48, 9.4], [4.91, 4.55, 13.12], [13.15, 10.38, 6.61], [13.01, 6.76, 5.85], [13.8, 6.58, 2.08], [8.53, 0.51, 7.38], [2.82, 7.1, 2.6], [7.81, 5.4, 1.06], [9.11, 12.32, 12.18], [10.82, 3.44, 14.0], [2.4, 9.35, 14.28], [10.27, 1.0, 10.63], [11.75, 0.91, 1.8], [12.43, 13.9, 12.73], [3.79, 4.97, 5.66], [7.9, 4.85, 11.75], [1.85, 6.6, 11.64], [3.79, 8.94, 6.1], [1.49, 12.92, 12.75], [2.17, 2.35, 11.25], [8.21, 1.7, 2.26], [4.47, 1.71, 3.74], [6.73, 0.47, 11.14], [12.28, 13.85, 8.32], [5.48, 8.11, 12.25], [13.92, 2.72, 4.77], [0.81, 4.7, 8.37], [5.01, 11.76, 12.61], [10.41, 7.19, 0.11], [10.84, 4.45, 3.18], [6.57, 13.98, 0.05], [9.49, 12.88, 2.37], [13.48, 6.2, 13.08], [7.61, 3.83, 5.02], [1.36, 13.89, 9.19], [12.89, 13.35, 4.36], [1.32, 4.46, 14.59], [5.67, 4.55, 1.61], [14.76, 1.27, 14.55]], "Te": [[10.27, 9.66, 9.52], [0.58, 10.16, 3.88], [1.02, 0.75, 7.25], [4.74, 12.54, 7.73], [11.73, 9.97, 2.37], [9.78, 9.01, 6.78], [11.8, 2.22, 6.13], [7.11, 6.04, 8.19], [6.87, 11.18, 9.04], [9.59, 6.18, 6.85], [1.37, 9.86, 6.46], [3.8, 14.17, 9.8], [2.11, 3.64, 2.11], [2.65, 14.06, 5.56], [4.91, 2.26, 7.93], [10.13, 5.8, 10.93], [11.9, 3.51, 8.5]]}}, "density": {"method": "The volume that VASP's r²SCAN+rVV10 gave after the learned potential's quench.", "known_error": "It was about 4% under the measured density in 32 chalcogenide glasses and films.", "g_per_cm3": 4.81}, "thermal_conductivity": {"method": "Calculated by the harmonic theory of Allen and Feldman, in r²SCAN+rVV10 without spin, by our plane-wave PAW DFT code. That relaxed the cell's atoms again at its volume, to 0.003 eV/Å, and found its force constants by perturbation theory, at 300 eV and Γ. They were interpolated to 4×4×4 wavevectors, with the long-ranged forces of the Born charges. A mode's diffusivity sums its couplings to the others by the heat flux, and we gave that sum's delta function a Gaussian's standard deviation of 0.34 meV, which is four spacings of the lower half of the modes. The modes have Bose–Einstein statistics, and the structure is frozen at every temperature. Anharmonicity, the long free paths of sound waves, any electrons' heat and a film's interfaces are left out.", "known_error": "It usually reads low, and it failed its check on changes. For about 35 chalcogenide glasses and films at room temperature, it gave a median of about 0.75 of the measured value, and 0.6 to 1.15 for eight in ten. Most bulk selenides read about 0.7, as did Ge₂Sb₂Te₅, the best-measured film, while one laboratory's films and two Te-rich glasses mostly read high. It followed the changes among bulk Ge–Ga–Se glasses, but among like tellurides it did worse than assuming none. Other temperatures are unchecked, and many such glasses soften or crystallise below 600 K.", "at_300_k_w_per_m_k": 0.123, "along_x_y_and_z_at_300_k_w_per_m_k": [0.123, 0.127, 0.118], "by_temperature_w_per_m_k": {"100 K": 0.114, "150 K": 0.119, "200 K": 0.121, "250 K": 0.122, "300 K": 0.123, "400 K": 0.124, "500 K": 0.124, "600 K": 0.124}}, "dielectric_response": {"method": "Perturbation theory in r²SCAN+rVV10 by our DFT code, on one shifted k-point, with the ions' part from the harmonic modes at Γ. One soft mode can dominate that part in a cell.", "known_error": "These weren't checked against measurements, and defect levels in a quenched cell's gap can inflate them. In 99 chalcogenide cells the electronic constant was a median 6% above that of a method in VASP, and the static one 9%. In this cell, the program warned that the k-points may be too few for this response.", "electronic_dielectric_constant": 8.65, "static_dielectric_constant": 14.8, "mean_born_charges_e": {"Ge": 2.46, "Sb": 2.73, "Se": -1.48, "Te": 0.01}}, "run_times": ["r²SCAN+rVV10 relaxation, perturbation theory with a field and Allen–Feldman sums in our DFT code (100 atoms): 1,344 s on 16 vCPUs (AMD EPYC)."]}